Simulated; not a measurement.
{"property": "formation energy and charge levels of a defect in a 2D semiconductor or insulator", "host": "monolayer WS₂ (2H)", "formula": "WS2", "defect": "vanadium (V) on a site of W beside F on a site of S", "symbol": "V_W–F_S", "series": ["Atoms on a site of W, beside F on a site of S, in monolayer WS₂, with what is put in changing", "Monolayers with V on the site of a cation beside F on the site of an anion, with the host changing"], "method": "Plane-wave PAW DFT in our DFT code, on a free-standing monolayer that repeats only in its plane, with no symmetry and no vibrations. r²SCAN+rVV10 made 77 rough relaxations in a cell of 48 sites at one k-point, from different sites, remade bonds, random moves and net spins, and from the lowest neutral shapes among 120 relaxations in a learned potential. The search had no starts from the learned potential PET-MAD. In 3,051 other cases its starts gave a neutral form over 0.1 eV (4% of a typical gap) below the other first starts' in 1.0%, and such a form of another defect in 2.4%. That test covered only neutral states. r²SCAN+rVV10 relaxed the lowest few at each charge in the main cell of 108 sites at Γ, and HSE06, which has no dispersion here, relaxed the lowest few of those, and each charge's shape at the next. r²SCAN+rVV10 also tried HSE06's lowest. rev-vdW-DF2 relaxed only r²SCAN+rVV10's lowest, or failing that HSE06's. Each of these three functionals has its own lattice, which is held. Forces were brought under 0.025 eV/Å. The charges from −2 to +2 were tried. The screened hybrid is a single point on HSE06's structure. It is r²SCAN with a share of exact exchange that follows the sheet's calculated screening, from 7% at short range to 100% at long range. Spin–orbit coupling is only in the values that name it, which are single points with any moment along the normal. Each listed charge's lowest state in the main cell was tested by our DFT code's search for lower electronic states. A charged cell is corrected to a lone defect by our own form of the dielectric-slab correction (after Komsa and others, Phys. Rev. X 4, 031044), with r²SCAN+rVV10's static polarisabilities and the far atoms' potentials. The large cell has 243 sites.", "lab_check_and_known_error": "This kind missed its lab check for levels, sites and ionisation energies, and passed it for the type of doping. The levels were measured by tunnelling in Mo and W dichalcogenides on substrates, while these sheets are free, and are themselves uncertain by 0.1 to 0.35 eV. With spin–orbit shifts added, HSE06's one-electron levels missed 21 measured depths by 0.30 eV on average (14% of the gap, against a mark of 10%), mostly by being shallower, and ordered 87% of clearly different pairs rightly. Its charge transition levels missed 12 by 0.29 eV (15%), the screened hybrid's by 0.27 (14%), and both ordered only 55% rightly. HSE06 had the measured type of doping in 24 of 26 cases, and the site, shape or spin in 10 of 14, some of them measured on thicker crystals, and two hosts' ionisation energies missed by 3% on average. Before doubtful measurements were set aside those were 25 of 29, 10 of 15 and, for three hosts, 6%. No formation energy was checked against a measurement. In r²SCAN+rVV10, and mostly in Mo and W dichalcogenides, a cell about twice as large moved formation energies and levels by 0.02 eV on average (under 1% of the mean energy or gap), though a shallow carrier's can move by 0.2. In that functional VASP repeated 49 formation energies to 0.02 eV on average (0.7% of their mean size), and 99 levels to under 0.01 eV (0.3% of the gap). In 59 cases from across this kind, a search with three times the starts found an HSE06 state that was over 0.1 eV lower (4% of a typical gap) at 10 of 195 charges, by up to 0.85 eV, though at none in a Mo or W dichalcogenide.", "definitions": "A defect counts as named while its guests stay near their sites and no other atom leaves its own by most of a bond. Other defects of the same atoms, such as swaps, weren't searched in full. Charge transition levels are thermodynamic, between the lowest shapes and spins found at each charge, and include the weakly screened energy of charging a sheet in vacuum. Of the band gaps, only the screened hybrid's and G₀W₀'s have that energy too, so a level just beyond another method's edge (a negative depth) can be inside a free sheet's gap. The screened hybrid's depths can be a few tenths of an eV too large, as its gap is mostly wider than G₀W₀'s and lacks spin–orbit coupling. A substrate or a dielectric would narrow the gap, and make donors and acceptors shallower. A carrier spreads over the cell if its mean weight on the outer half of the atoms is over 60% of that on all. A charge that is only such a carrier isn't counted, and a method that doesn't hold a charge has no value for its levels. A defect that is positive at mid-gap acts as a donor, and one that is negative as an acceptor, while a neutral one may still be a deep trap. There two charges are given where a level lies within 0.1 eV, and a neutral defect's spread carrier counts as given up. The screening length is 2π times the in-plane polarisability. One-electron levels are Kohn–Sham eigenvalues above that method's valence band, aligned by the far atoms with no charge correction. They're among the ten bands on either side of the last filled one, less those that spread over the cell. Without spin or spin–orbit coupling each holds two electrons. HSE06's solid reservoirs have r²SCAN+rVV10's cells, which are scaled to its own minimum unless they hold layers, chains or molecules. In a limit that is rich in one of the host's elements, the monolayer sets the other's, and no further compound is considered. A method in which the monolayer is unstable against its elements has no such limits. Heights count from the bent sheet, and nearest atoms are in Å from the defect's middle, with z along the normal. Moments are Hirshfeld's. A small v is a vacancy.", "notes": ["HSE06 suits metals poorly, so its formation energies that rest on metallic vanadium are less sure, though the levels don't rest on that. In HSE06, r²SCAN+rVV10 and rev-vdW-DF2 that metal has a cohesion of about 3.5, 4.9 and 5.6 eV an atom.", "At the charge +2, HSE06 didn't hold a further hole at the defect.", "In HSE06 the level to the charge -2 lies well inside the conduction band, and isn't listed.", "In the screened hybrid the charge +1 is stable over less than 0.15 eV, which is within the method's error."], "host_values": {"lattice_constants_Å": {"HSE06": [3.159], "r²SCAN+rVV10": [3.17], "rev-vdW-DF2": [3.173]}, "bonds_in_HSE06_Å": {"W–S": [2.4]}, "band_gap_eV": {"HSE06": 2.36, "screened hybrid": 2.93, "r²SCAN+rVV10": 1.97, "rev-vdW-DF2": 1.86, "r²SCAN+rVV10 with spin–orbit coupling": 1.71, "G₀W₀ from r²SCAN, on HSE06's structure": 2.7}, "valence_band_from_the_vacuum_eV": {"HSE06": -6.11, "screened hybrid": -6.43, "r²SCAN+rVV10": -5.95, "rev-vdW-DF2": -5.93, "r²SCAN+rVV10 with spin–orbit coupling": -5.72}, "static_screening_length_in_r²SCAN+rVV10_Å": 37.7, "formation_energy_eV_per_formula_unit": {"HSE06": -2.74, "r²SCAN+rVV10": -2.55, "rev-vdW-DF2": -2.49}}, "formation_energy_when_neutral_eV": {"from non-magnetic bcc V, F₂ gas, bcc W and α-S": {"HSE06": -1.7, "r²SCAN+rVV10": -2.06, "rev-vdW-DF2": -1.75, "r²SCAN+rVV10 in the large cell": -2.06}, "on the two limits": "They are lower bounds, since a guest's own compounds with the host's elements may form first, which can raise them by several eV.", "W-rich, with V from non-magnetic bcc V and F from F₂ gas": {"HSE06": -3.07, "r²SCAN+rVV10": -3.33, "rev-vdW-DF2": -2.99}, "S-rich, with V from non-magnetic bcc V and F from F₂ gas": {"HSE06": -4.45, "r²SCAN+rVV10": -4.61, "rev-vdW-DF2": -4.24}}, "energy_to_part_it_into_its_two_neutral_defects_eV": {"HSE06": 1.83, "r²SCAN+rVV10": 1.76, "rev-vdW-DF2": 1.76}, "charge_with_the_Fermi_level_at_mid_gap": {"HSE06": "0", "screened hybrid": "0", "r²SCAN+rVV10": "0", "rev-vdW-DF2": "0"}, "charges_stable_within_the_gap": {"HSE06": [0, -1], "screened hybrid": [1, 0, -1]}, "charge_transition_levels": [{"transition": "(+1/0)", "from_the_vacuum_eV": {"HSE06": -6.27, "screened hybrid": -6.3, "r²SCAN+rVV10": -6.23, "r²SCAN+rVV10 in the large cell": -6.22}, "above_the_valence_band_eV": {"HSE06": -0.15, "screened hybrid": 0.13, "r²SCAN+rVV10": -0.27, "r²SCAN+rVV10 in the large cell": -0.27}, "below_the_conduction_band_eV": {"HSE06": 2.51, "screened hybrid": 2.8, "r²SCAN+rVV10": 2.25, "r²SCAN+rVV10 in the large cell": 2.24}}, {"transition": "(0/-1)", "from_the_vacuum_eV": {"HSE06": -4.45, "screened hybrid": -4.3, "r²SCAN+rVV10": -4.21, "rev-vdW-DF2": -4.11, "r²SCAN+rVV10 with spin–orbit coupling": -4.21, "r²SCAN+rVV10 in the large cell": -4.2}, "above_the_valence_band_eV": {"HSE06": 1.66, "screened hybrid": 2.13, "r²SCAN+rVV10": 1.74, "rev-vdW-DF2": 1.82, "r²SCAN+rVV10 with spin–orbit coupling": 1.51, "r²SCAN+rVV10 in the large cell": 1.75}, "below_the_conduction_band_eV": {"HSE06": 0.7, "screened hybrid": 0.79, "r²SCAN+rVV10": 0.23, "rev-vdW-DF2": 0.04, "r²SCAN+rVV10 with spin–orbit coupling": 0.2, "r²SCAN+rVV10 in the large cell": 0.22}}], "agreement_of_the_methods": "HSE06, r²SCAN+rVV10 and rev-vdW-DF2 agree on the sign of the formation energy from the elements, and span 0.36 eV, or 17% of the largest. HSE06, screened hybrid, r²SCAN+rVV10 and rev-vdW-DF2 agree on its charge at mid-gap. From the vacuum, the 3 functionals' (+1/0) levels span 0.07 eV, or 3% of HSE06's gap. From the vacuum, the 4 functionals' (0/-1) levels span 0.34 eV, or 14% of HSE06's gap.", "states": [{"charge": 1, "method": "HSE06", "net_spin_μB": 1, "structure": "One V lies on a site of W, with 1 F at 2.16 Å, 5 S at 2.33, 2.35 (×2) and 2.37 (×2) Å and 6 W at 3.12 (×2), 3.14 (×2) and 3.21 (×2) Å. One F lies 0.39 Å inwards from a site of S, with 1 V at 2.16 Å and 2 W at 2.18 Å. The two sites are 2.40 Å apart. The V and the F are 2.16 Å apart.", "largest_moments_μB": ["V 0.93", "W 0.12", "W 0.12", "W -0.08", "W -0.08"], "Bader_charges_e": ["V +1.47", "F -0.74"], "one_electron_levels_in_the_gap_eV": {"HSE06": ["1.62: up, empty, 49% on W, 27% on S, 23% on V", "2.03: up, empty, 37% on W, 30% on S, 30% on V", "2.17: up, empty, 47% on V, 24% on S, 24% on W, 5% on F", "0.46: down, empty, 51% on W, 36% on S, 12% on V"]}, "charge_correction_eV": 0.76, "nearest_atoms": ["V 0.00 -0.90 -0.07", "F 0.00 0.90 1.13", "W -1.57 1.80 -0.07", "W 1.57 1.80 -0.07", "S 1.54 -1.81 1.48", "S -1.54 -1.81 1.48", "S 0.00 0.86 -1.60", "S 1.55 -1.85 -1.55", "S -1.55 -1.85 -1.55", "S 3.11 0.89 1.53", "S -3.11 0.89 1.53", "S -1.56 3.58 1.52", "S 1.56 3.58 1.52", "W 3.14 -0.92 -0.03", "W -3.14 -0.92 -0.03", "W 1.61 -3.67 -0.01", "W -1.61 -3.67 -0.01"]}, {"charge": 0, "method": "HSE06", "net_spin_μB": 0, "structure": "One V lies 0.05 Å along the normal from a site of W, with 1 F at 2.21 Å, 5 S at 2.33 Å and 6 W at 3.13 (×4) and 3.15 (×2) Å. One F lies 0.38 Å inwards from a site of S, with 2 W at 2.17 Å and 1 V at 2.21 Å. The two sites are 2.40 Å apart. The V and the F are 2.21 Å apart.", "Bader_charges_e": ["V +1.47", "F -0.74"], "one_electron_levels_in_the_gap_eV": {"HSE06": ["2.24: empty, 56% on W, 23% on V, 19% on S"], "r²SCAN+rVV10 with spin–orbit coupling": ["1.54 (×2): empty", "1.59 (×2): empty", "1.68 (×2): empty"]}, "nearest_atoms": ["V 0.00 -0.92 -0.08", "F 0.00 0.92 1.14", "W -1.57 1.81 -0.06", "W 1.56 1.81 -0.07", "S 1.51 -1.76 1.49", "S -1.51 -1.76 1.49", "S 1.53 -1.81 -1.57", "S -1.53 -1.81 -1.57", "S 0.00 0.86 -1.59", "S -1.56 3.61 1.53", "S -3.11 0.92 1.53", "S 3.11 0.92 1.53", "S 1.56 3.61 1.52", "W 3.13 -0.89 -0.04", "W -3.13 -0.89 -0.03", "W 1.57 -3.63 -0.01", "W -1.57 -3.63 -0.01"]}, {"charge": -1, "method": "HSE06", "net_spin_μB": 1, "structure": "One V lies 0.16 Å along the normal and 0.13 Å sideways from a site of W, with 5 S at 2.31 (×3) and 2.35 (×2) Å and 6 W at 3.05 (×2), 3.16 (×2) and 3.27 (×2) Å. One F lies 0.28 Å inwards and 0.24 Å sideways from a site of S, with 2 W at 2.13 Å. The two sites are 2.40 Å apart. The V and the F are 2.63 Å apart.", "largest_moments_μB": ["V 1.17"], "Bader_charges_e": ["V +1.45", "F -0.75"], "one_electron_levels_in_the_gap_eV": {"HSE06": ["0.12: up, filled, 46% on W, 35% on S, 18% on V", "0.21: up, filled, 60% on W, 31% on S, 9% on V", "0.36: up, filled, 35% on V, 33% on W, 27% on S, 5% on F", "0.27: down, filled, 60% on W, 33% on S, 7% on V", "0.36: down, filled, 48% on W, 37% on S, 14% on V"], "r²SCAN+rVV10 with spin–orbit coupling": ["0.04: filled", "0.18 (×2): filled", "0.81: filled"]}, "charge_correction_eV": 0.8, "nearest_atoms": ["V 0.00 -1.10 -0.20", "F 0.00 1.10 1.25", "W 1.56 1.77 -0.03", "W -1.56 1.77 -0.03", "S 1.50 -1.83 1.45", "S -1.50 -1.83 1.45", "S 1.62 -1.90 -1.65", "S -1.61 -1.90 -1.65", "S 0.00 0.79 -1.55", "S -1.56 3.58 1.55", "S 1.57 3.58 1.55", "W 1.59 -3.70 -0.06", "W -1.59 -3.70 -0.06", "S 3.11 0.85 1.54", "S -3.11 0.85 1.54", "W 3.15 -0.95 -0.03", "W -3.15 -0.95 -0.04", "W 0.00 4.49 -0.02"]}], "lowest_neutral_shapes_of_the_search": [{"method": "r²SCAN+rVV10, roughly, in the small cell", "above_the_lowest_eV": 0.0, "net_spin_μB": 0, "structure": "One V lies on a site of W, with 1 F at 2.19 Å, 5 S at 2.33 (×2) and 2.35 (×3) Å and 6 W at 3.16 Å. One F lies 0.38 Å inwards from a site of S, with 2 W at 2.19 Å and 1 V at 2.19 Å. The two sites are 2.40 Å apart. The V and the F are 2.19 Å apart."}, {"method": "r²SCAN+rVV10, roughly, in the small cell", "above_the_lowest_eV": 0.91, "net_spin_μB": 2, "structure": "One V lies 0.18 Å along the normal and 0.14 Å sideways from a site of W, with 5 S at 2.30, 2.32, 2.35 (×2) and 2.40 Å and 6 W at 3.06, 3.09, 3.14, 3.22, 3.28 and 3.33 Å. One F lies 0.27 Å inwards and 0.27 Å sideways from a site of S, with 2 W at 2.13 Å. The two sites are 2.40 Å apart. The V and the F are 2.69 Å apart."}], "run_times": ["r²SCAN+rVV10 single point in our DFT code (48 atoms): 13 s on 4 vCPUs (AMD EPYC).", "r²SCAN+rVV10 rough relaxations of the search, up to eight in turn, in our DFT code, 19 runs (48 atoms): 69 to 1,526 s each on 4 vCPUs (AMD EPYC 9755).", "relaxations with a learned potential, and not DFT (48 atoms): 2 s on one shared H100.", "r²SCAN+rVV10 single point in our DFT code, 6 runs (108 atoms): 25 to 146 s each on 16 vCPUs (AMD EPYC, AMD EPYC 9755).", "r²SCAN+rVV10 relaxation in our DFT code, 10 runs (108 atoms): 91 to 383 s each on 16 vCPUs (AMD EPYC 9755, Intel Xeon 6975P-C).", "HSE06 single point in our DFT code (108 atoms): 15 s on one H200.", "HSE06 relaxation in our DFT code, 11 runs (108 atoms): 15 to 26 s each on one H100.", "HSE06 search for a lower electronic state in our DFT code, 4 runs (108 atoms): 53 to 95 s each on one H100.", "r²SCAN+rVV10 search for a lower electronic state in our DFT code, 4 runs (108 atoms): 350 to 949 s each on 16 vCPUs (AMD EPYC 9755).", "screened hybrid single point in our DFT code (108 atoms): 26 s on one H100.", "screened hybrid single point with a search for a lower electronic state in our DFT code, 4 runs (108 atoms): 49 to 131 s each on one H100.", "rev-vdW-DF2 single point in our DFT code (108 atoms): 22 s on 16 vCPUs (AMD EPYC).", "rev-vdW-DF2 relaxation with a search for a lower electronic state in our DFT code, 4 runs (108 atoms): 99 to 270 s each on 16 vCPUs (AMD EPYC 9755, Intel Xeon 6975P-C).", "r²SCAN+rVV10 spin–orbit single point in our DFT code (108 atoms): 12 s on one H200.", "r²SCAN+rVV10 spin–orbit single point with a search for a lower electronic state in our DFT code, 4 runs (108 atoms): 20 to 40 s each on one H100.", "r²SCAN+rVV10 single point in our DFT code (243 atoms): 13 s on one H200.", "r²SCAN+rVV10 relaxation in our DFT code, 4 runs (243 atoms): 22 to 51 s each on one H100."]}